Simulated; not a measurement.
{"formula": "CaYAu2In4", "space_group": "Amm2", "property": "Mössbauer parameters", "of": {"nucleus": "197Au"}, "method": {"name": "r²SCAN", "program": "dft", "known_error": "Those of linear gold(I) were 11 to 38% too small, and those of square-planar gold(III) up to 1.9 mm/s off, most of all where the measured one is near zero."}, "notes": ["Spin–orbit coupling is left out, which can move the gradients at and beside Au and In. In our tests it moved some heavy elements' by next to nothing, and Bi's in Bi₂Se₃ by over half.", "The line was fitted to shifts from −1.47 to +2.45 mm/s, so one outside that range may be further off."], "structure": {"cell": {"a": 7.471, "b": 4.578, "c": 10.82}, "sites": [["Ca", "2a", 0, 0, 0], ["Y", "2b", 0.5, 0, 0.155], ["Au", "2a", 0, 0, 0.2865], ["Au", "2b", 0.5, 0, 0.8688], ["In", "4c", 0.2017, 0, 0.7092], ["In", "4c", 0.3001, 0, 0.444]], "relaxed_in": "r²SCAN", "starting_structure": "a calculated one from the Open Quantum Materials Database"}, "values": {"sites": {"Au1": {"isomer_shift_mm_per_s": null, "quadrupole_splitting_mm_per_s": 0.68, "Vzz_1e21_V_per_m2": 6.28, "asymmetry": 0.29, "Vzz_axis": "along a"}, "Au2": {"isomer_shift_mm_per_s": null, "quadrupole_splitting_mm_per_s": 1.2, "Vzz_1e21_V_per_m2": 11.0, "asymmetry": 0.35, "Vzz_axis": "along a"}}}, "ground_state": {"method": "r²SCAN", "program": "dft", "energy_above_hull_meV_per_atom": 21, "magnetic_order": "none"}, "notes_on_the_results": {"notes": ["The parameters are for atoms at rest. Velocities are for the γ ray of 77.3 keV. The splitting has the sign of eQVzz, for the ground level's tabulated quadrupole moment Q of +547 mb (Stone, IAEA, INDC(NDS)-0833, 2021). A site's number counts its element's sites in the structure's order.", "At Au1 the isomer shift comes out as +3.12 mm/s.", "At Au2 the isomer shift comes out as +3.31 mm/s.", "By Löwdin's projections in the DFT code, Au1's d orbitals hold 9.60 electrons, and dxy + dx²−y² − (dxz + dyz)/2 − dz² is +0.03, with z along the axis of Vzz; Au2's d orbitals hold 9.57 electrons, and dxy + dx²−y² − (dxz + dyz)/2 − dz² is 0.00, with z along the axis of Vzz. These counts move charge from anions to cations, so they compare only between sites with like neighbours, and to about 0.03 electron. A positive imbalance makes Vzz more positive, but uneven p orbitals, which aren't counted, often outweigh it.", "The isomer shift is against a source in Pt, from the density at the nucleus by a straight line that is fitted to the measured shifts of 12 sites. It misses those by nearly a fifth of their range, so the shift isn't given as a value."]}, "run_times": {"this_property": ["r²SCAN single point with electric field gradients (8 atoms, 2,240 k-points): 3.0 min on 4 vCPUs (Intel Xeon).", "r²SCAN single point with electric field gradients on a coarser k-mesh as a check (8 atoms, 960 k-points): 72 s on 4 vCPUs (Intel Xeon).", "r²SCAN single point (8 atoms, 540 k-points): 45 s on 4 vCPUs (AMD EPYC).", "Together these used 20 vCPU-minutes."]}}